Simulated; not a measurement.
{"formula": "I", "space_group": "Immm", "property": "orbital make-up of the electronic states", "method": {"name": "r²SCAN+rVV10, with Löwdin's projections of the states", "program": "our DFT code", "known_error": "In our tests on 61 crystals, our DFT code and VASP agreed within 0.05 eV on a centre and 1 point on a share nine times in ten, but another choice of orbitals often changes a share by 10 to 60% of itself, and typically moves a centre by 0.1 eV, or by 0.3 for an early metal's d and 0.7 for a metal's p."}, "notes": ["Our DFT code projects the states on free atoms' orbitals, made orthogonal by Löwdin's method, and our own script averages over energy, so counts and shares are approximate.", "A shell's centre is the mean energy of the middle 80% of its filled states, over all its element's atoms, and its marks are the means around their 10% and 90% points. Its count includes its share of the bonds, so a formally empty shell has one too.", "Energies are from the Fermi level, and states are counted down to −17 eV. A shell may have gaps between its marks, so its centre is a mean and needn't be a level. Weight in a distant band can pull a mark far out, and the centre too.", "Densities of states are of both spins, and are converged to about 5%, except beside narrow peaks and in dips. Those at the Fermi level are averaged over about 0.1 eV, so beside a steep edge they take in its tail.", "The rest of the states lies in shells that aren't named, such as most elements' outer s, or in no orbital, as between the atoms.", "These states are calculated without spin–orbit coupling, which would split I 5p."], "structure": {"cell": {"a": 2.941, "b": 3.754, "c": 7.285}, "sites": [["I", "2a", 0, 0, 0]], "relaxed_in": "r²SCAN+rVV10", "starting_structure": "a calculated one from the Materials Project"}, "values": {"filled_shells": {"I 5p": {"electrons_per_atom": 5.0, "centre_eV": -2.05, "lower_mark_eV": -4.6, "upper_mark_eV": -0.5}}, "states_at_the_fermi_level_per_eV_per_atom": 0.47, "mean_states_per_eV_per_atom_in_ranges_from_the_fermi_level": {"−1.5 to 0 eV": 1.33, "−0.3 to 0 eV": 0.88, "0 to 0.3 eV": 0.44, "0 to 1.5 eV": 0.31}, "shares_at_the_fermi_level_percent": {"I 5p": 96, "the rest": 4}, "states_at_the_fermi_level_per_eV_per_atom_of_its_element": {"I 5p": 0.46}}, "ground_state": {"method": "r²SCAN+rVV10", "program": "our DFT code", "energy_above_hull_meV_per_atom": 88, "magnetic_order": "none"}, "notes_on_the_results": {"notes": ["Within 1.5 eV of the Fermi level the density of states, per eV and atom and averaged over about 0.1 eV, is highest (1.61) at −0.35 eV. It stays above half of that from −2.58 to −0.18 eV, which reaches beyond those 1.5 eV. Within 1.5 eV of the Fermi level it is lowest (0.15) at +1.20 eV.", "The remaining notes are on the crystal's structure and ground state.", "Another structure of this formula, in space group Cmce, made of separate I₂ molecules, lies 87 meV per atom below the crystal."]}, "run_times": {"this_property": ["Our DFT code, r²SCAN+rVV10 single point with density of states (1 atom, 13×13×13 k-mesh, 24×24×24 k-mesh for the density of states): 20 s on 4 vCPUs (AMD EPYC)."]}}